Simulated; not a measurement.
{"formula": "SrNb4O11", "space_group": "P6_322", "property": "quasiparticle band gap", "method": {"name": "G₀W₀ from r²SCAN, without phonons or spin–orbit coupling, but for the values that name the coupling", "program": "dft", "known_error": "In our tests on 47 oxides of early transition metals, G₀W₀ from r²SCAN was nearly always too wide: by 0.3 eV on average against ten band gaps, and by 1.2 against 37 edges of absorption. With Ti, V or Cr that is probably partly because our basis is incomplete."}, "notes": ["For the gap with spin–orbit coupling, each band edge is moved as the coupling moves it in r²SCAN.", "Excitons absorb light below this gap: by some tens of meV in a covalent semiconductor, by up to several tenths of an eV in an oxide, and by 1 to 4 eV where molecular ions or separate groups, such as NO₂⁻ or VO₄³⁻, hold them.", "The DFT code gives the quasiparticle levels, and our own scripts extrapolate them in plane waves and k-points and interpolate them onto a denser mesh of k-points.", "Coordinates of k are in the reciprocal axes of the conventional cell."], "values": {"band_gap_eV": 4.3, "gap_type": "indirect", "valence_top_at": "A", "conduction_bottom_at": "near k = (0.32, 0.32, 0.17)", "least_direct_gap_eV": 4.43, "least_direct_gap_at": "near k = (0, 0, 0.25)", "numerical_error_eV": 0.08, "quasiparticle_weight_at_valence_top": 0.75, "quasiparticle_weight_at_conduction_bottom": 0.78, "gap_between_the_same_states_in_r²SCAN_eV": 3.22, "gap_between_the_same_states_with_bare_exchange_eV": 13.2, "band_gap_with_spin_orbit_eV": 4.23, "least_direct_gap_with_spin_orbit_eV": 4.39}, "structure": {"cell": {"a": 6.28, "c": 12.35}, "sites": [["Sr", "2c", "1/3", "2/3", 0.25], ["Nb", "2d", "1/3", "2/3", 0.75], ["Nb", "6g", 0.6446, 0, 0], ["O", "4f", "1/3", "2/3", 0.0346], ["O", "6g", 0.2425, 0, 0], ["O", "12i", 0.0626, 0.4367, 0.6538]], "relaxed_in": "r²SCAN", "starting_structure": "a guess, made by putting other elements into another crystal's structure, and relaxing or resizing it with learned potentials"}, "ground_state": {"method": "r²SCAN", "program": "dft", "energy_above_hull_meV_per_atom": 0, "band_gap_eV": 3.22, "magnetic_order": "none"}, "notes_on_the_results": {"notes": ["On 18 k-points, with the screening and the empty bands cut off at 100 eV, G₀W₀'s gap is an unconverged 4.01 eV. Extrapolating the mesh, from 4 and 18 points, changes that by −0.01 eV. Extrapolating the basis, by runs with harder PAW files and cutoffs of up to 260 eV on a coarser mesh, and by a remainder that is fitted to higher cutoffs in small cells, changes it by +0.29 eV. The numerical error is about ±0.08 eV, mostly from the basis."]}, "run_times": {"this_property": ["G₀W₀@r²SCAN quasiparticle energies with their ground state, 2 runs (32 atoms, 4 k-points): 35 s (1,086 bands, 100 eV screening cutoff) and 94 s (1,158 bands, 105 eV screening cutoff) on 4 vCPUs (AMD EPYC).", "G₀W₀@r²SCAN quasiparticle energies with their ground state, 2 runs (32 atoms): 65 s (4 k-points, 2,158 bands, 165 eV screening cutoff) and 2.7 min (18 k-points, 1,086 bands, 100 eV screening cutoff) on 16 vCPUs (AMD EPYC).", "G₀W₀@r²SCAN quasiparticle energies with their ground state (32 atoms, 4 k-points, 4,143 bands, 260 eV screening cutoff): 3.3 min on 60 vCPUs (Intel Xeon).", "r²SCAN single point with band energies, 2 runs (32 atoms, 32 k-points): 16 s (bands at 2 k-points) and 19 s (bands at 4 k-points) on 4 vCPUs (AMD EPYC).", "r²SCAN+SOC single point with band energies (32 atoms, 32 k-points, with a search for the band edges over many further k-points): 44 s on 16 vCPUs (AMD EPYC).", "Together these used 4.7 vCPU-hours."]}}